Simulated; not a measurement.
{"formula": "Ag2GeO3", "space_group": "P2_12_12_1", "property": "core-level binding energy in X-ray photoemission", "of": {"line": "Ag 3d5/2"}, "method": {"name": "HSE06 without the valence electrons' spin–orbit coupling, with a core electron taken out of one atom in a supercell of 48 atoms, and the valence electrons relaxed (ΔSCF)", "program": "dft", "known_error": "In our tests without moments, this calculation in HSE06 put 15 measured lines of elements past Ti too low by 0.4 to 2.8 eV, so only differences between one element's crystals should be set against measurements."}, "notes": ["The hole leaves the supercell charged. The DFT code adds 0.42 eV for its periodic images, with the electrons' permittivity of 5.1 to 5.7 that it gives in r²SCAN.", "Counted from the valence band's top, an energy tells as much of that top as of the atom's charge, and a spectrum that is counted from the Fermi level would lie higher.", "The sites of Ag are numbered as the structure lists them, and a value without a site is the mean over its atoms.", "The energies are the calculation's own, with no measured line to set their scale. In the supercell, the DFT code's search for a lower state of the electrons was off. Satellites, vibrations and surfaces are left out.", "The remaining notes are on the crystal's structure and ground state.", "r²SCAN puts Cu's and Ag's filled d levels too high, so such a compound's gap is typically 0.8 to 1.5 eV too narrow, and can close."], "values": {"binding_energy_from_the_valence_band_top_eV": 364.53, "binding_energy_from_the_valence_band_top_by_site_eV": {"Ag1": 364.6, "Ag2": 364.46}, "counted_from": "the valence band's top"}, "structure": {"cell": {"a": 4.655, "b": 6.985, "c": 10.569}, "sites": [["Ag", "4a", 0.0174, 0.1039, 0.2729], ["Ag", "4a", 0.0905, 0.1292, 0.6245], ["Ge", "4a", 0.019, 0.6319, 0.5646], ["O", "4a", 0.1516, 0.9154, 0.959], ["O", "4a", 0.1945, 0.6436, 0.7107], ["O", "4a", 0.2279, 0.3282, 0.9404]], "relaxed_in": "r²SCAN", "starting_structure": "a calculated one from the Materials Project"}, "ground_state": {"method": "r²SCAN", "program": "dft", "energy_above_hull_meV_per_atom": 15, "magnetic_order": "none"}, "notes_on_the_results": {"notes": ["The same calculation in plain r²SCAN gives a mean of 367.34 eV. Part of that difference is the core's own, and alike in all of the element's crystals."]}, "run_times": {"this_property": ["HSE06 single point (24 atoms, 32 k-points): 44 s on 16 vCPUs (AMD EPYC).", "r²SCAN DFPT permittivity and Born charges with their ground state (24 atoms, 108 k-points, 500-point k-mesh for the density and further k-points of its own for the field's response): 5.3 min on 16 vCPUs (AMD EPYC).", "pydefect, image-charge correction: 1 s on 4 vCPUs (AMD EPYC).", "HSE06 ΔSCF core-level binding energy from a ground state and a spin-polarised core-hole run, 2 runs (48 atoms, 16 k-points): 37 to 48 min each on 32 vCPUs (AMD EPYC).", "r²SCAN single point (24 atoms, 32 k-points): 16 s on 4 vCPUs (Intel Xeon).", "r²SCAN ΔSCF core-level binding energy from a ground state and a spin-polarised core-hole run, 2 runs (48 atoms, 16 k-points): 55 to 59 s each on 16 vCPUs (AMD EPYC).", "Together these used 47 vCPU-hours."]}}